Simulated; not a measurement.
{"formula": "C16H12BrMnN2O3S", "space_group": "P-1", "property": "refractive index and optical absorption", "method": {"name": "r²SCAN+rVV10 by independent particles, moved to HSE06's gap, without excitons, local fields, phonons or spin–orbit coupling", "program": "dft", "known_error": "In our tests on three crystals of molecules or rare-gas atoms the refractive index was 6 to 9% too high, partly because their relaxed cells are denser than the measured ones."}, "notes": ["The onsets rest on HSE06's gap, which is too narrow in such crystals, and leave out excitons, which lower a real edge and so take back much of that error, or reverse it. In our two tests, that gap lay 0.3 and 0.4 eV above the measured edge of absorption.", "Coordinates of k are in the reciprocal axes of the conventional cell."], "caution": "The crystal's structure or ground state is in some doubt; see the notes after the results.", "values": {"refractive_index_at_long_wavelengths": 1.9, "electronic_permittivity": 3.63, "refractive_index_at_589_nm": 2.01, "refractive_index_at_589_nm_by_polarisation": {"at 41° from a": 1.86, "at 27° from b": 1.98, "at 40° from c": 2.19}, "birefringence_at_long_wavelengths": 0.247, "birefringence_at_589_nm": 0.335, "abbe_number": null, "onset_of_direct_absorption_at_1_per_μm_eV": 2.44, "onset_above_band_gap_eV": 0.08, "onset_of_direct_absorption_at_10_per_μm_eV": 2.9, "direct_absorption_at_589_nm_per_μm": 0, "efficiency_of_an_ideal_solar_cell_0.5_μm_thick_by_direct_absorption_percent": 11.2}, "structure": {"cell": {"a": 7.425, "b": 9.078, "c": 12.777, "alpha": 95.83, "beta": 91.49, "gamma": 104.46}, "sites": [["N", "2i", 0.0466, 0.3956, 0.2768], ["N", "2i", 0.1917, 0.2597, 0.4126], ["H", "2i", 0.0926, 0.7657, 0.0507], ["H", "2i", 0.1134, 0.5992, 0.3774], ["H", "2i", 0.2409, 0.3186, 0.9983], ["H", "2i", 0.2713, 0.0698, 0.4543], ["H", "2i", 0.2701, 0.6043, 0.558], ["H", "2i", 0.2966, 0.6804, 0.7998], ["H", "2i", 0.3604, 0.9029, 0.1468], ["H", "2i", 0.4234, 0.1948, 0.6242], ["H", "2i", 0.3966, 0.778, 0.036], ["H", "2i", 0.4201, 0.4669, 0.6815], ["H", "2i", 0.4394, 0.5455, 0.9258], ["H", "2i", 0.4322, 0.1595, 0.8582], ["Mn", "2i", 0.05, 0.1709, 0.2717], ["C", "2i", 0.0079, 0.6692, 0.0846], ["C", "2i", 0.0259, 0.5305, 0.8017], ["C", "2i", 0.0472, 0.9794, 0.2958], ["C", "2i", 0.0887, 0.8975, 0.8482], ["C", "2i", 0.089, 0.5945, 0.1557], ["C", "2i", 0.1144, 0.4791, 0.3637], ["C", "2i", 0.1812, 0.3795, 0.9436], ["C", "2i", 0.1945, 0.4082, 0.442], ["C", "2i", 0.2133, 0.5826, 0.8334], ["C", "2i", 0.2526, 0.1908, 0.1992], ["C", "2i", 0.2738, 0.1881, 0.4783], ["C", "2i", 0.273, 0.4858, 0.5382], ["C", "2i", 0.2921, 0.5065, 0.9038], ["C", "2i", 0.3588, 0.2594, 0.5749], ["C", "2i", 0.3566, 0.4097, 0.6061], ["C", "2i", 0.4189, 0.8074, 0.121], ["O", "2i", 0.0453, 0.8587, 0.3165], ["O", "2i", 0.1749, 0.9473, 0.9258], ["O", "2i", 0.3793, 0.1975, 0.1475], ["S", "2i", 0.3283, 0.6457, 0.1913], ["Br", "2i", 0.2535, 0.8727, 0.6323]], "relaxed_in": "r²SCAN+rVV10", "starting_structure": "a measured one from the Crystallography Open Database"}, "ground_state": {"method": "r²SCAN+rVV10", "program": "dft", "energy_above_hull_meV_per_atom": 277, "magnetic_order": "none"}, "notes_on_the_results": {"notes": ["Every transition is moved up by 0.80 eV, which makes the least direct gap 2.36 eV, as in HSE06. That is also its band gap.", "The transition across r²SCAN+rVV10's least direct gap, at the zone-boundary point k = (0, 0.5, −0.5), is weak: its Kane energy 2|p|²/m is 0.03 eV, as a mean over polarisations. The first transition at that point whose mean Kane energy is 1 eV or more lies 2.25 eV higher.", "Some polarisation reaches 1 per μm at 2.36 eV, and at 2.94 eV all of them do, a spread of 0.58 eV. The first polarisation lies at 27° from c and the last at 34° from a, 83° apart.", "Up to 9 eV, the mean ε₂, smoothed by 0.1 eV, has peaks of 1.3 at 3.0 eV, 2.1 at 3.8 eV, 3.8 at 4.7 eV and 4.7 at 6.1 eV.", "The mean index rises by 0.1149 from 656 to 486 nm, for an Abbe number of 8.8, which doesn't count, since the crystal absorbs at or near those wavelengths.", "Sunlight (AM1.5G) offers 8.1 mA/cm² above the band gap of 2.36 eV, of which a film 500 nm thick on a mirror, with no reflection at its front, absorbs 6.0. With only the radiative loss of a perfect absorber with that gap, a film's efficiency would be 11.2%.", "The remaining notes are on the crystal's structure and ground state.", "Its volume ends 8% smaller and its cell's c ends 6% shorter than in the measured structure from which it began. The calculation leaves out thermal and zero-point expansion.", "In our tests on crystals of molecules, so narrow a gap in r²SCAN+rVV10 was typically 25 to 40% narrower than HSE06's."]}, "run_times": {"this_property": ["HSE06 single point with band energies (72 atoms, 12 k-points, bands at 6 k-points): 47 s on 32 vCPUs (Intel Xeon).", "r²SCAN+rVV10 single point with independent-particle optics (72 atoms, 24 k-points, 12-point k-mesh for the optics, 331 bands, k·p interpolation between the k-points): 2.3 min on 16 vCPUs (Intel Xeon).", "r²SCAN+rVV10 single point with independent-particle optics (72 atoms, 24 k-points, 1 k-point for the optics, 106 empty bands): 40 s on 16 vCPUs (AMD EPYC).", "Together these used 73 vCPU-minutes."]}}